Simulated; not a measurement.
{"formula": "C16H15NOS", "space_group": "P1", "property": "Bader charges", "method": {"name": "r²SCAN+rVV10, with Bader's analysis of the density", "program": "our DFT code", "known_error": "In our tests on over 100 crystals, our DFT code's and VASP's mean charges of an element differed by 0.01 e in the median, and by about 0.3 e at most, in perchlorates, where our DFT code's match a calculation with all the electrons."}, "notes": ["Sites are numbered by element in the order of the structure's list, and are given only where an element's atoms differ by 0.05 e or more.", "A Bader charge is not an oxidation state: in a salt it's usually smaller, and in an alloy it also counts how the atoms share the space.", "Our own script averages the atoms' charges, and gives any maximum of the density on a bond between two like atoms of a non-metal or metalloid to those atoms.", "The remaining notes are on the crystal's structure and ground state.", "In a crystal of molecules, the gap in r²SCAN+rVV10 was typically 35 to 45% narrower than by G₀W₀ in our tests."], "values": {"mean_charges_e": {"C": 0.08, "H": 0.05, "O": -1.2, "N": -1.06, "S": 0.26}, "charges_of_unlike_sites_e": {"C1": -0.25, "C2": -0.03, "C3": -0.01, "C4": 0.05, "C5": -0.03, "C6": -0.04, "C7": 0.32, "C8": -0.03, "C9": 0.32, "C10": -0.01, "C11": 0.99, "C12": 0.31, "C13": 0.01, "C14": -0.01, "C15": -0.03, "C16": -0.24, "H1": 0.02, "H2": 0.05, "H3": 0.03, "H4": 0.07, "H5": 0.06, "H6": 0.02, "H7": 0.02, "H8": 0.03, "H9": 0.02, "H10": 0.02, "H11": 0.12, "H12": 0.02, "H13": 0.01, "H14": 0.05, "H15": 0.13}, "mean_basin_volumes_Å3": {"C": 9.6, "H": 6.2, "O": 18.6, "N": 11.4, "S": 25.8}}, "structure": {"cell": {"a": 6.088, "b": 6.659, "c": 8.44, "alpha": 103, "beta": 94.94, "gamma": 109.94}, "sites": [["C", "1a", 0, 0, 0], ["C", "1a", 0.0222, 0.5587, 0.3701], ["C", "1a", 0.1121, 0.7506, 0.1091], ["C", "1a", 0.1406, 0.8754, 0.9877], ["C", "1a", 0.1866, 0.5207, 0.2728], ["C", "1a", 0.2305, 0.6132, 0.1421], ["C", "1a", 0.283, 0.2179, 0.6227], ["C", "1a", 0.2935, 0.859, 0.869], ["C", "1a", 0.3895, -0.0017, 0.7779], ["C", "1a", 0.454, 0.1849, 0.5026], ["C", "1a", 0.5509, 0.9526, 0.6663], ["C", "1a", 0.6041, 0.3829, 0.8556], ["C", "1a", 0.6578, 0.147, 0.5963], ["C", "1a", 0.7853, 0.3547, 0.7424], ["C", "1a", 0.8983, 0.6898, 0.3387], ["C", "1a", 0.9469, 0.7862, 0.2088], ["H", "1a", 0.1067, 0.0885, 0.578], ["H", "1a", 0.2801, 0.4168, 0.2998], ["H", "1a", 0.2679, 0.3795, 0.6355], ["H", "1a", 0.3445, 0.7152, 0.8508], ["H", "1a", 0.357, 0.5808, 0.0673], ["H", "1a", 0.3618, 0.0447, 0.3945], ["H", "1a", 0.5311, 0.3327, 0.4595], ["H", "1a", 0.5882, 0.5435, 0.8649], ["H", "1a", 0.6595, 0.3755, 0.9801], ["H", "1a", 0.7781, 0.1133, 0.5149], ["H", "1a", 0.7726, 0.7197, 0.4158], ["H", "1a", 0.851, 0.4995, 0.6945], ["H", "1a", 0.9392, 0.3423, 0.8103], ["H", "1a", 0.9916, 0.4844, 0.4718], ["H", "1a", 0.9894, 0.1082, 0.9244], ["O", "1a", 0.5947, 0.7826, 0.6358], ["N", "1a", 0.3653, 0.2082, 0.7899], ["S", "1a", 0.8294, 0.9678, 0.1502]], "relaxed_in": "r²SCAN+rVV10", "starting_structure": "a measured one from the Crystallography Open Database"}, "ground_state": {"method": "r²SCAN+rVV10", "program": "our DFT code", "energy_above_hull_meV_per_atom": 196, "magnetic_order": "none"}, "run_times": {"this_property": ["Our DFT code, r²SCAN+rVV10 single point with Bader charges (34 atoms, 140 k-points): 19 s on 16 vCPUs (AMD EPYC)."]}}